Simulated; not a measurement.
{"formula": "AuSe", "space_group": "C2/m", "property": "relaxed structure and ground state", "method": {"name": "PBE", "program": "VASP 6.6.1", "in_general": "The crystal is relaxed with density functional theory in VASP, a plane-wave PAW code, using PBE, a GGA functional, with spin. DFT starts from a learned potential's guess (PET-MAD or PET-OMat) where that lies near the starting structure, and from the starting structure too where the guess goes far. A few collinear magnetic orders are tried wherever a moment survives, and the relaxation keeps the starting symmetry unless such an order lowers it. All this is at 0 K, for perfectly ordered crystals, without zero-point energy, spin–orbit coupling, a Hubbard U or long-range dispersion forces. VASP gives the energies, forces and stresses, and our own optimiser moves the atoms and the cell, with the stress corrected for the finite cutoff.", "caveats": ["Another known form has the same space group, so a measurement may be of that."]}, "caution": "Some of these results are doubtful; see the notes after them.", "values": {"volume_Å3_per_atom": 28.38, "density_g_per_cm3": 8.07, "formation_energy_eV_per_atom": -0.116, "band_gap_eV": 0.37, "least_direct_gap_eV": 1.22, "magnetic_order": "none"}, "structure": {"cell": {"a": 9.709, "b": 3.735, "c": 6.428, "beta": 103.08}, "sites": [["Au", "2a", 0, 0, 0], ["Au", "2d", 0, 0.5, 0.5], ["Se", "4i", 0.1328, 0, 0.7211]], "relaxed_in": "PBE", "starting_structure": "a measured one from the Crystallography Open Database", "before_relaxation": {"space_group": "C2/m", "cell": {"a": 8.355, "b": 3.663, "c": 6.262, "beta": 106.03}, "sites": [["Au", "2a", 0, 0, 0], ["Au", "2d", 0, 0.5, 0.5], ["Se", "4i", 0.162, 0, 0.732]]}}, "measured": ["Measured at an unlisted temperature: a = 8.355 Å, b = 3.663 Å, c = 6.262 Å and β = 106.03° (Rabenau and Schulz, Journal of the Less Common Metals, 1976; COD 1510294). The relaxed volume is 23.3% larger. In the measured cell, the relaxed fractional coordinates put every atom within 0.24 Å of its measured place."], "notes_on_the_results": {"notes": ["Relaxed AuSe: space group C2/m, 4 atoms in the primitive cell, 28.38 Å³ per atom, 8.07 g/cm³", "Neighbours: Au1 has 2 Se at 2.43 Å (180° apart). Au2 has 4 Se at 2.52 Å [AuSe₄ square, angles 84 to 96°]. Se has 3 Au (1 at 2.43 and 2 at 2.52 Å). The shortest Au–Au distance is 3.72 Å.", "The strongest bonds, judged by their lengths, form layers, and the shortest contact between those is Au–Se at 4.06 Å.", "Formation energy: −0.116 eV per atom, from fcc Au (space group Fm-3m) and trigonal Se (space group P3_121).", "Magnetism: no moments survive from a start with parallel spins.", "Band gap (PBE): 0.37 eV, indirect, from the zone-boundary point k = (1, 0, −0.5) to a point near k = (1, 0.29, 0). The least direct gap is 1.22 eV, at a point near k = (0.72, 0.23, 0.24). Here k is in the reciprocal axes of the conventional cell."], "on_the_method": {"caveats": ["Its layers, chains or molecules are all but unbound in this functional, so its volume probably depends on where the relaxation stopped."]}}, "run_times": {"this_calculation": ["VASP, PBE single point, 2 runs (4 atoms): 18 s (50 k-points, spin-polarised, light settings) and 33 s (240 k-points) on 16 vCPUs.", "The learned potential PET-OMat, finite-difference Hessian to precondition DFT's relaxation, 3 runs (4 atoms): 9 to 11 s each on 4 vCPUs (AMD EPYC), summing to 30 s.", "VASP, PBE relaxation, 3 runs (4 atoms): from 52 s (72 k-points, 3 steps) to 88 s (98 k-points, 8 steps) on 16 vCPUs (Intel Xeon), summing to 3.2 min.", "VASP, PBE single point with band energies (4 atoms, 192 k-points, bands at 464 k-points): 1.7 min on 16 vCPUs (Intel Xeon).", "Together these used 94 vCPU-minutes."]}}